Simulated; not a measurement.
{"formula": "LiScIn2Br6", "space_group": "P2_1/c", "property": "orbital make-up of the electronic states", "method": {"name": "r²SCAN+rVV10, with Löwdin's projections of the states", "program": "our DFT code", "known_error": "In our tests on 61 crystals, our DFT code and VASP agreed within 0.05 eV on a centre and 1 point on a share nine times in ten, but another choice of orbitals often changes a share by 10 to 60% of itself, and typically moves a centre by 0.1 eV, or by 0.3 for an early metal's d and 0.7 for a metal's p."}, "notes": ["Our DFT code projects the states on free atoms' orbitals, made orthogonal by Löwdin's method, and our own script averages over energy, so counts and shares are approximate.", "A shell's centre is the mean energy of the middle 80% of its filled states, over all its element's atoms, and its marks are the means around their 10% and 90% points. Its count includes its share of the bonds, so a formally empty shell has one too.", "Energies are from the valence-band top, and states are counted down to −17 eV. A shell may have gaps between its marks, so its centre is a mean and needn't be a level. Weight in a distant band can pull a mark far out, and the centre too.", "The shares of the highest filled and the lowest empty state are means over any states that are degenerate with them. Those within 0.3 eV can differ, since a flatter band nearby can outweigh that state.", "The rest of the states lies in shells that aren't named, such as most elements' outer s, or in no orbital, as between the atoms. Most metals' empty p shells aren't projected on, so their neighbours' counts and shares take in part of that weight.", "The d shell of Sc is wide enough to take in part of the neighbours' states, so its weight in the filled states can be too high.", "These states are calculated without spin–orbit coupling, which would split Br 4p and In 5p.", "The remaining notes are on the crystal's structure and ground state.", "The gap of a halide in r²SCAN+rVV10 is typically 25 to 35% too narrow, by our tests."], "structure": {"cell": {"a": 7.277, "b": 7.48, "c": 12.753, "beta": 124.38}, "sites": [["Li", "2a", 0, 0, 0], ["Sc", "2d", 0.5, 0, 0.5], ["In", "4e", 0.2328, 0.0641, 0.7474], ["Br", "4e", 0.1697, 0.1986, 0.4657], ["Br", "4e", 0.2709, 0.7067, 0.4675], ["Br", "4e", 0.3242, 0.0053, 0.2533]], "relaxed_in": "r²SCAN+rVV10", "starting_structure": "a calculated one from the Alexandria database"}, "values": {"filled_shells": {"Sc 3d": {"electrons_per_atom": 1.5, "centre_eV": null, "lower_mark_eV": null, "upper_mark_eV": -1.6}, "In 5s": {"electrons_per_atom": 2.0, "centre_eV": -2.19, "lower_mark_eV": -4.5, "upper_mark_eV": -0.2}, "In 5p": {"electrons_per_atom": 0.8, "centre_eV": null, "lower_mark_eV": null, "upper_mark_eV": -1.7}, "Br 4p": {"electrons_per_atom": 5.4, "centre_eV": -2.51, "lower_mark_eV": -4.0, "upper_mark_eV": -1.2}}, "shares_within_0.3_eV_of_the_valence_band_top_percent": {"Br 4p": 51, "In 5s": 46, "Sc 3d": 2, "In 5p": 1, "the rest": 1}, "shares_within_0.3_eV_of_the_conduction_band_bottom_percent": {"Sc 3d": 85, "Br 4p": 8, "In 5p": 4, "the rest": 2}, "shares_of_the_highest_filled_state_percent": {"Br 4p": 54, "In 5s": 43, "Sc 3d": 1, "the rest": 1}, "shares_of_the_lowest_empty_state_percent": {"Sc 3d": 78, "In 5p": 14, "Br 4p": 4, "the rest": 3}}, "ground_state": {"method": "r²SCAN+rVV10", "program": "our DFT code", "energy_above_hull_meV_per_atom": 10, "magnetic_order": "none"}, "notes_on_the_results": {"notes": ["Part of Sc 3d lies far down, among the s bands, which pull its lower mark down to −9.9 eV, and can pull its centre too, which comes out at −3.16 eV, so neither is given as a value.", "Part of In 5p lies far down, among the s bands, which pull its lower mark down to −14.7 eV, and can pull its centre too, which comes out at −4.66 eV, so neither is given as a value."]}, "run_times": {"this_property": ["Our DFT code, r²SCAN+rVV10 single point with density of states (20 atoms, 48 k-points, 384-point k-mesh for the density of states): 2.1 min on 16 vCPUs (Intel Xeon)."]}}